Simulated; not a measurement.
{"reaction": "CoCp(cod) + NH3 → Co(NH2)(cod) + CpH", "what": "Exchange of Cp in (1,5-cyclooctadiene)(cyclopentadienyl)cobalt with NH3, in the gas", "ligands": {"Cp": "cyclopentadienyl", "cod": "1,5-cyclooctadiene", "NH2": "amido"}, "about": "Each species is calculated as one uncharged molecule in vacuum, in its lowest form found, whatever its form in a real solid, liquid or vapour. Molecules are chosen to fill series, and some have never been made.", "series": ["Exchange of Cp in MCp(cod) with NH3, in the gas", "Exchange of X in Co(cod)X with NH3, in the gas"], "method": {"program": "The DFT code, in Gaussian basis sets, with all electrons and scalar relativity (X2C).", "structures": "Shapes, conformers and spins were searched with the learned potential OrbMol-v2. The lowest few of each spin were then relaxed in PBE0-D3(BJ), which also gave the harmonic vibrations. That used x2c-TZVPPall on C and H, and the energies' basis on other atoms.", "energies": "Single points on those structures, each with a search for lower electronic states, in x2c-TZVPPall (quadruple zeta from K on) with added diffuse functions, and with no counterpoise correction. Open shells are unrestricted, and so is a singlet where that lowers it. Each species has the spin that is lowest in ωB97M-V, which is the main method. ωB97M(2) is a double hybrid. Its second-order term can fail badly for a partly filled d shell, above all in the first row.", "CCSD(T)": "On restricted Hartree–Fock orbitals, in x2c-TZVPPall, plus MP2's change on going to x2c-QZVPPall with added diffuse functions. Hf to Hg instead have cc-pwCVTZ-PP and cc-pwCVQZ-PP, with core potentials. The valence is correlated, with any shells just under it, and the rest is frozen. It isn't extrapolated to a complete basis.", "thermal_terms": "An ideal gas at 1 bar, of rigid rotors with PBE0-D3(BJ)'s unscaled harmonic vibrations. The entropy of modes under about 100 cm⁻¹ is damped by Grimme's formula. Only one conformer counts, so entropies and free energies of floppy molecules are rough. All the methods share these terms, and the spin–orbit shift.", "charges_and_bond_orders": "Intrinsic charges and spin populations come from the DFT code's own form of intrinsic atomic orbitals, and bond orders are Wiberg–Mayer indices in similar orbitals.", "spin_orbit_coupling": "Only degenerate radicals' first-order lowering is counted, from their PBE0 orbitals, or for a free atom from the DFT code's built-in PBE atom."}, "check_against_measurements": "This reaction counts as unchecked, as the check had too few cases like it. On 30 measured exchange enthalpies (nearly all the mean, per ligand, of replacing all of a centre's halides, methyls or hydrides with HF or water), ωB97M-V is off by a mean of 5 kJ/mol (11%), and passes the marks that were set beforehand.", "check_of_the_search": "Of 139 random reactions that were searched again, with 2.5 times the effort and other random starts, 0 of 263 species and 2 of 32 saddles came out over 4 kJ/mol lower. The largest fall in a barrier was 41 kJ/mol (13%). The reaction enthalpies moved by a mean of 0.1 kJ/mol (0.04%). That leaves out 1 whose repeat hadn't ended.", "doubts": ["Some of these results are doubtful; see the notes after them."], "products_less_reactants": {"enthalpy_at_298_K_kJ_per_mol": {"ωB97M-V": 161.1, "PBE0-D3(BJ)": 155.3, "r²SCAN-D4": 197.8, "ωB97M(2)": 358.9, "CCSD(T)": 232.0}, "agreement": "The 5 values agree on its sign. They span 204 kJ/mol, or 126% of ωB97M-V's.", "its_parts_kJ_per_mol": {"ωB97M-V electronic energy": 169.3, "spin–orbit shift": 0.0, "PBE0-D3(BJ) zero-point energy": -9.0, "heating to 298 K": 0.9}, "PBE0-D3(BJ)_entropy_at_298_K_J_per_mol_K": 67, "ωB97M-V_Gibbs_energy_at_1_bar_kJ_per_mol": {"298 K": 141, "500 K": 127, "700 K": 114}, "D3(BJ)_dispersion's_part_of_PBE0's_value_kJ_per_mol": 15.1}, "barrier": {"path": "One step, in the reactant's spin, in which one molecule of the co-reactant binds to the centre, and passes a hydrogen to the leaving ligand's donor atom. No other mechanism was searched, and one may be faster. No saddle in the product's spin was searched, nor the crossing to it, so the real rate may be higher or lower by powers of ten. Any complex of the two reactants isn't calculated here. Where a Lewis acid meets a base such as NH3 or H2O, the barrier from their complex can be higher by 100 kJ/mol or more.", "search": "It's the lowest found in 24 tries with the learned potential OrbMol-v2, refined in PBE0-D3(BJ). It was followed downhill to both sides in PBE0-D3(BJ) too.", "check_against_measurements": "This kind of step is unchecked, as the check had no such case. A check on 9 measured activation energies (of β-hydride elimination from alkyls of B, Al and Ga, and of the decay of SiH4, Si2H6 and GeH4) missed its marks, as only 5 gave a saddle in PBE0. With ωB97M-V added for such saddles, 9 of the same cases give one, and ωB97M-V is off by a mean of 10 kJ/mol (6.3%), and most on Si2H6, whose saddle lies under its products. Its changes between like molecules are 83% off, and too few are clear for a verdict.", "notes": ["The saddle is a singlet, and leads to products of that spin or to their complex. Reaching the triplet product needs a change of spin, and a saddle in that spin may lie lower."], "from_the_separate_reactants_to_the_saddle_without_tunnelling": {"enthalpy_at_298_K_kJ_per_mol": {"ωB97M-V": 209.3, "PBE0-D3(BJ)": 195.9, "r²SCAN-D4": 196.6, "ωB97M(2)": 267.2, "CCSD(T)": 225.6}, "agreement": "The 5 values agree on its sign. They span 71 kJ/mol, or 34% of ωB97M-V's.", "its_parts_kJ_per_mol": {"ωB97M-V electronic energy": 220.2, "spin–orbit shift": 0.0, "PBE0-D3(BJ) zero-point energy": -8.5, "heating to 298 K": -2.4}, "PBE0-D3(BJ)_entropy_at_298_K_J_per_mol_K": -144, "ωB97M-V_Gibbs_energy_at_1_bar_kJ_per_mol": {"298 K": 252, "500 K": 282, "700 K": 312}, "D3(BJ)_dispersion's_part_of_PBE0's_value_kJ_per_mol": -11.7}, "saddle_in_PBE0-D3(BJ)": {"imaginary_wavenumber_cm⁻¹": 585, "breaking": [{"bond": "N–H", "length_Å": 1.641, "order": 0.24}, {"bond": "Co–C", "length_Å": 3.419, "order": 0.02}], "forming": [{"bond": "C–H", "length_Å": 1.213, "order": 0.59}, {"bond": "Co–N", "length_Å": 1.875, "order": 0.59}], "moving_hydrogen's_intrinsic_charge_e": 0.26, "centre's_intrinsic_charge_e": 0.78, "atoms_Å": "Co 0.000 0.000 0.000; C -0.167 -3.308 0.849; C -1.368 -3.142 1.670; C -2.222 -2.305 1.029; C -1.669 -1.990 -0.269; C -0.483 -2.667 -0.415; H 0.444 -4.203 0.894; H -1.481 -3.522 2.676; H -3.151 -1.913 1.417; H -2.187 -1.438 -1.038; H 0.157 -2.672 -1.286; C 1.070 0.595 -2.628; C 1.874 1.499 -1.685; C 1.585 1.167 -0.241; C 0.616 1.812 0.534; C -0.309 2.891 0.047; C -0.958 2.514 -1.286; C -1.126 1.019 -1.380; C -0.238 0.174 -2.019; H 0.917 1.084 -3.598; H 1.648 -0.310 -2.833; H 2.940 1.375 -1.883; H 1.652 2.551 -1.877; H 2.393 0.671 0.290; H 0.749 1.784 1.611; H 0.213 3.854 -0.028; H -1.088 3.028 0.802; H -1.932 2.998 -1.377; H -0.362 2.874 -2.125; H -2.133 0.650 -1.203; H -0.607 -0.791 -2.353; N 0.621 -0.762 1.597; H 0.453 -2.367 1.298; H -0.056 -0.653 2.347; H 1.498 -0.420 1.974"}}, "rates": {"method": "Transition-state theory for this one path, with no tunnelling or recrossing, for a free precursor molecule in 100 Pa of the co-reactant. It's capped where the step or its reverse would outrun the collisions of hard spheres 5 Å across. Where the two bind by over about 90 kJ/mol, most of the precursor can be held as their complex, and reacts more slowly than this. No saddle in the product's spin was searched, nor the crossing to it, so the real rate may be higher or lower by powers of ten. It's the forward rate alone, in the high-pressure limit, so a small molecule at a reactor's pressure can be far slower, and a surface far faster. The rates aren't checked against measurements, and an error of 10 kJ/mol changes one 8-fold at 300 °C. The methods share their entropies, whose error can be tenfold too, and isn't in the spread.", "200 °C": {"log10_of_the_rate_per_s": {"ωB97M-V": -20.7, "PBE0-D3(BJ)": -19.3, "r²SCAN-D4": -19.3, "ωB97M(2)": -29.4, "CCSD(T)": -22.5}, "spread_across_methods_in_powers_of_ten": 10.1, "in_ωB97M-V": {"set_by": "the saddle", "ΔH_kJ_per_mol": 211, "log10_of_the_prefactor_of_exp(−ΔH/RT)_per_s": 2.5}}, "300 °C": {"log10_of_the_rate_per_s": {"ωB97M-V": -16.7, "PBE0-D3(BJ)": -15.4, "r²SCAN-D4": -15.5, "ωB97M(2)": -22.5, "CCSD(T)": -18.1}, "spread_across_methods_in_powers_of_ten": 7.0, "in_ωB97M-V": {"set_by": "the saddle", "ΔH_kJ_per_mol": 212, "log10_of_the_prefactor_of_exp(−ΔH/RT)_per_s": 2.6}}, "400 °C": {"log10_of_the_rate_per_s": {"ωB97M-V": -13.8, "PBE0-D3(BJ)": -12.7, "r²SCAN-D4": -12.8, "ωB97M(2)": -18.3, "CCSD(T)": -15.0}, "spread_across_methods_in_powers_of_ten": 5.5, "in_ωB97M-V": {"set_by": "the saddle", "ΔH_kJ_per_mol": 213, "log10_of_the_prefactor_of_exp(−ΔH/RT)_per_s": 2.7}}}, "species": [{"species": "CoCp(cod)", "name": "(1,5-cyclooctadiene)(cyclopentadienyl)cobalt", "formula": "C13H17Co", "spin": "singlet", "spins_tried": ["singlet", "triplet"], "starts_relaxed": {"by the learned potential": 98, "by DFT, until clearly higher": 3}, "in_PBE0-D3(BJ)": {"bonds_to_the_centre": [{"ligand": "Cp", "count": 1, "binds": "by 5 of its 5 possible donor atoms", "distances_Å": {"Co–C": [2.056, 2.069, 2.088, 2.093, 2.1]}, "sum_of_those_bonds'_orders": 1.14, "ligand's_intrinsic_charge_e": -0.43}, {"ligand": "cod", "count": 1, "binds": "by 4 of its 4 possible donor atoms", "distances_Å": {"Co–C": [1.994, 1.996, 2.004, 2.004]}, "sum_of_those_bonds'_orders": 1.91, "ligand's_intrinsic_charge_e": -0.41}], "angles_degrees": {"Cp–Co–cod": [179]}, "centre's_charge_e": {"intrinsic": 0.84, "Bader": 0.64}, "dipole_moment_D": 0.09, "highest_filled_level_eV": -5.48, "orbital_gap_eV": 5.13, "zero_point_energy_kJ_per_mol": 704.6, "entropy_at_298_K_J_per_mol_K": 450, "strongest_harmonic_infrared_bands_[cm⁻¹,km/mol]": [[826, 56], [3005, 136], [3061, 104], [3096, 60], [3158, 65]], "atoms_Å": "Co 0.000 0.000 0.000; C 0.518 -1.325 1.502; C -0.867 -1.044 1.587; C -1.440 -1.424 0.351; C -0.424 -1.995 -0.471; C 0.786 -1.932 0.242; H 1.252 -1.120 2.265; H -1.380 -0.594 2.421; H -2.475 -1.300 0.070; H -0.557 -2.374 -1.471; H 1.753 -2.252 -0.113; C 0.379 1.255 -2.603; C 1.592 1.724 -1.803; C 1.677 0.985 -0.485; C 1.136 1.479 0.713; C 0.367 2.766 0.850; C -0.737 2.862 -0.200; C -1.217 1.480 -0.586; C -0.719 0.773 -1.692; H 0.016 2.039 -3.281; H 0.673 0.416 -3.238; H 2.506 1.557 -2.377; H 1.547 2.800 -1.620; H 2.510 0.296 -0.392; H 1.609 1.147 1.632; H 1.039 3.634 0.809; H -0.085 2.778 1.844; H -1.574 3.447 0.186; H -0.386 3.391 -1.089; H -2.223 1.232 -0.262; H -1.388 0.046 -2.144"}}, {"species": "NH3", "name": "ammonia", "formula": "H3N", "smiles": "N", "spin": "singlet"}, {"species": "Co(NH2)(cod)", "name": "amido(1,5-cyclooctadiene)cobalt", "formula": "C8H14CoN", "spin": "triplet", "⟨S²⟩_in_ωB97M-V": 2.072, "spins_tried": ["singlet", "triplet"], "electronic_energies_of_other_low_spins_over_this_one_kJ_per_mol": {"broken-symmetry singlet (a mixture of spins, with ⟨S²⟩ = 0.62 in ωB97M-V)": {"ωB97M-V": 45.7, "PBE0-D3(BJ)": 44.2, "r²SCAN-D4": 25.6, "ωB97M(2)": -20.9}}, "starts_relaxed": {"by the learned potential": 98, "by DFT, until clearly higher": 2}, "in_PBE0-D3(BJ)": {"bonds_to_the_centre": [{"ligand": "NH2", "count": 1, "distances_Å": {"Co–N": 1.838}, "bond_order": 0.62, "relaxed_force_constant_N_per_m": 289, "ligand's_intrinsic_charge_e": -0.61}, {"ligand": "cod", "count": 1, "binds": "by 4 of its 4 possible donor atoms", "distances_Å": {"Co–C": [2.007, 2.032, 2.274, 2.301]}, "sum_of_those_bonds'_orders": 1.23, "ligand's_intrinsic_charge_e": -0.37}], "angles_degrees": {"N–Co–cod": [145]}, "centre's_charge_e": {"intrinsic": 0.98, "Bader": 0.83}, "centre's_intrinsic_spin_population": 2.13, "dipole_moment_D": 2.17, "highest_filled_level_eV": -5.15, "orbital_gap_eV": 4.27, "zero_point_energy_kJ_per_mol": 542.4, "entropy_at_298_K_J_per_mol_K": 435, "strongest_harmonic_infrared_bands_[cm⁻¹,km/mol]": [[400, 102], [611, 40], [636, 61], [3011, 52], [3067, 65]], "atoms_Å": "Co 0.000 0.000 0.000; N -1.255 -0.218 1.324; H -2.138 0.270 1.385; H -1.176 -0.814 2.135; C 2.687 0.622 -1.136; C 2.966 0.220 0.321; C 1.956 -0.730 0.902; C 1.408 -1.799 0.275; C 1.755 -2.260 -1.113; C 0.831 -1.680 -2.199; C 0.398 -0.259 -1.950; C 1.211 0.764 -1.441; H 3.186 1.573 -1.333; H 3.141 -0.094 -1.823; H 3.975 -0.200 0.410; H 2.964 1.121 0.940; H 1.729 -0.598 1.956; H 0.748 -2.438 0.853; H 1.693 -3.350 -1.148; H 2.793 -2.011 -1.328; H -0.069 -2.296 -2.264; H 1.326 -1.768 -3.175; H -0.488 0.045 -2.505; H 0.868 1.780 -1.626"}}, {"species": "CpH", "name": "cyclopentadiene", "formula": "C5H6", "smiles": "C1=CCC=C1", "spin": "singlet"}], "notes_on_the_results": {"doubts": ["ωB97M-V's reaction energy is 71 kJ/mol below CCSD(T)'s 240 (both electronic), so the main value is unsure.", "The reaction energy by ωB97M(2) lies 161 kJ/mol outside the range of ωB97M-V, PBE0-D3(BJ) and r²SCAN-D4. Either side may be wrong, as where one determinant describes a species badly.", "The barrier by ωB97M(2) lies 58 kJ/mol outside the range of ωB97M-V, PBE0-D3(BJ) and r²SCAN-D4. Either side may be wrong, as where one determinant describes a species badly.", "The methods disagree on the spin of Co(NH2)(cod): the broken-symmetry singlet (a mixture of spins, with ⟨S²⟩ = 0.62 in ωB97M-V) is lower in ωB97M(2). Every value is for the triplet."]}, "run_times": ["search over shapes, conformers and spins, with the learned potential OrbMol-v2, 4 runs (4 to 31 atoms): 11 to 586 s each on 4 vCPUs (AMD EPYC, Intel Xeon).", "PBE0-D3(BJ) relaxations and vibrations, in the DFT code (31 atoms): 582 s on 16 vCPUs (AMD EPYC).", "single points in four functionals, with PBE0's charges and bond orders, in the DFT code, 2 runs (31 to 35 atoms): 522 to 618 s each on 16 vCPUs (AMD EPYC).", "PBE0-D3(BJ) relaxations and vibrations, in the DFT code, 2 runs (4 to 11 atoms): 7 to 23 s each on 4 vCPUs (AMD EPYC).", "single points in four functionals, with PBE0's charges and bond orders, in the DFT code, 2 runs (4 to 11 atoms): 15 to 40 s each on 4 vCPUs (AMD EPYC).", "PBE0-D3(BJ) relaxations and vibrations, in the DFT code (24 atoms): 1,070 s on 8 vCPUs (AMD EPYC).", "single points in four functionals, with PBE0's charges and bond orders, in the DFT code, 2 runs (24 atoms): 548 to 562 s each on 8 vCPUs (AMD EPYC).", "CCSD(T) in a triple-zeta basis, and MP2 in a quadruple-zeta one, in the DFT code, 3 runs (24 to 35 atoms): 119 to 273 s each on one H200.", "CCSD(T) in a triple-zeta basis, and MP2 in a quadruple-zeta one, in the DFT code (4 atoms): 3 s on 4 vCPUs (AMD EPYC).", "CCSD(T) in a triple-zeta basis, and MP2 in a quadruple-zeta one, in the DFT code (11 atoms): 24 s on 8 vCPUs (AMD EPYC).", "search for the saddle point, with the learned potential OrbMol-v2 (35 atoms): 754 s on 4 vCPUs (AMD EPYC).", "PBE0-D3(BJ) saddle search and vibrations, in the DFT code (35 atoms): 1,933 s on 16 vCPUs (AMD EPYC)."]}